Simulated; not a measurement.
{"formula": "HfZrPt2Cu2In2", "space_group": "P-4m2", "property": "optical response and colour of a metal", "method": {"name": "r²SCAN", "program": "dft", "known_error": "In our tests on 21 metals, its reflectance near 633 nm missed the measured one by 4 percentage points in the median, but by 19 to 28 in copper, TiN and AuAl₂, and in an earlier test by 38 in VN."}, "notes": ["The spectrum is that of independent particles, without local fields or spin–orbit coupling. The free electrons' damping isn't calculated, but taken as 0.1 eV. The transitions between bands are smeared by 0.1 eV, and their lifetimes, which would smooth peaks and dips, are left out.", "A reflectance is a flat surface's at normal incidence, and the colour is that of its mirror reflection in daylight. They and ε are means over polarisations. The film is free-standing and has that mean ε, and the sunlight is AM1.5G. The sphere is far smaller than the wavelength, and a value for a range is a mean over photon energy. The dip is the lowest clear local minimum from 390 to 750 nm, and its place is only rough.", "r²SCAN puts the filled d bands of Cu too high, so any transitions from them begin too low, in a true metal by some tenths of an eV.", "The lowest plasmon is taken as the first energy at which ε₁ rises through zero with an ε₂ under 2, or under 5 if that zero is sharp. The strongest peak of energy loss can lie far higher. Over 8 eV ε₁ often grazes zero, so the plasmon can be many eV wide, and another zero could have counted. Its energy hasn't been tested against measurement."], "values": {"unscreened_plasma_energy_of_free_electrons_eV": 3.32, "least_unscreened_plasma_energy_over_polarisations_eV": 3.26, "polarisation_of_plasmon_and_onset": "none, as they are those of the mean ε", "lowest_plasmon_eV": 13.36, "interband_onset_eV": null, "reflectance_percent": {"450 nm": 42, "550 nm": 43, "633 nm": 51, "650 nm": 53}, "permittivity_at_633_nm": {"ε1": 0.08, "ε2": 17}, "dip_in_reflectance": {"wavelength_nm": 460, "reflectance_percent": 41}, "interband_ε2": {"0.5 eV": 0.42, "0.75 eV": 0.49, "1 eV": 16, "1.25 eV": 43, "1.5 eV": 34, "2 eV": 15, "3 eV": 15, "5 eV": 14}, "colour_CIELAB": {"L*": 72, "a*": 3, "b*": 2, "C*": 4}, "sunlight_absorbed_by_an_opaque_piece_percent": 49, "daylight_through_a_10_nm_film_percent": 31, "width_of_hyperbolic_range_eV": 0.0, "absorption_of_a_small_sphere_in_water_um2_per_um3": {"400 to 700 nm": 13, "700 to 1350 nm": 3.4}, "mean_interband_ε2_from_800_to_2500_nm": 20}, "structure": {"cell": {"a": 4.588, "c": 6.498}, "sites": [["Hf", "1a", 0, 0, 0], ["Zr", "1c", 0.5, 0.5, 0.5], ["Pt", "2g", 0, 0.5, 0.2461], ["Cu", "2g", 0, 0.5, 0.7559], ["In", "1b", 0.5, 0.5, 0], ["In", "1d", 0, 0, 0.5]], "relaxed_in": "r²SCAN", "starting_structure": "a calculated one from the Open Quantum Materials Database"}, "ground_state": {"method": "r²SCAN", "program": "dft", "energy_above_hull_meV_per_atom": 37, "magnetic_order": "none"}, "notes_on_the_results": {"notes": ["The free electrons' plasma energy is 3.32 eV (3.4 across c and 3.3 along c). The mean ε₁ first rises through zero at 0.59 eV, but with an ε₂ of 5.6 that is too damped to count as a plasmon. The lowest zero that is sharp, or has little loss, is the plasmon at 13.36 eV.", "Up to 8 eV, the mean ε₂ of the transitions between bands has a local peak of 43 at 1.3 eV. It is already over 1 at 0.3 eV, the lowest energy that is looked at, so no onset is given. But it falls under 1 higher up. Counting only energies below 5 eV, it stays there longest from 0.38 eV, and that stretch ends at 0.79 eV. A clear window, in which it stays under 1 just above the plasmon, is looked for only where the plasmon lies under 5 eV.", "At 633 nm, by axis, ε is 0.25 + 17i across c and −0.26 + 17i along c.", "Between 0.5 and 5 eV, a small sphere of it in water absorbs with its most prominent peak at 0.57 eV, where its cross-section for each volume is 9.7 μm² per μm³ and ε is −2.4 + 5.9i. By 5 eV that cross-section has risen further, to 36. The sphere's plasmon needs ε₁ near −3.5 and a small ε₂."]}, "run_times": {"this_property": ["r²SCAN single point with independent-particle optics (8 atoms, 490 k-points, 245-point k-mesh for the optics, 132 bands, k·p interpolation between the k-points): 97 s on 4 vCPUs (AMD EPYC)."]}}